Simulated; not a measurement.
{"formula": "Ca2Ta2O7", "space_group": "C2/m", "property": "point defect", "of": {"defect": "interstitial Ca"}, "method": {"name": "HSE06 supercell at one k-point, with the atoms held where r²SCAN left them after a search in PBEsol, and corrected for its size", "program": "VASP 6.6.1, with our DFT code for the band gap and the permittivities, and pydefect 0.10.1 for the correction"}, "notes": ["Charges from +2 to 0 were calculated, in a supercell of 66 atoms whose images lie 9.7 Å apart. There, at one mean-value k-point, away from Γ, VASP relaxed seven defect structures with PBEsol, and then, with r²SCAN, the best at each charge that the defect held. A relaxation stops, often at its first step in the second functional, once it is predicted to gain under 4 meV more in the first or 8 meV in the second, and that gain is counted. One that runs out of steps may have up to 50 meV left. The size correction (after Kumagai and Oba) uses a static permittivity of 6.7 to 14.2 by axis.", "Only its likeliest places were calculated, so a lower one may have been missed. Only the nearest neighbours are listed, so longer bonds may be left out.", "The remaining notes are on the crystal's structure and ground state.", "In a wide-gap oxide of Ti, V, Nb, Ta, Mo or W, the gap in r²SCAN is typically 0 to 15% below the measured edge of absorption, by our tests."], "caution": "Some of these results are doubtful; see the notes after them.", "values": {"host_band_gap_eV": 6.25, "stable_charges": [2, 1, 0], "further_charges_may_be_stable": true, "transition_levels": [{"charges": "+2/+1", "above_valence_band_eV": 4.89, "below_conduction_band_eV": 1.36}, {"charges": "+1/0", "above_valence_band_eV": 5.09, "below_conduction_band_eV": 1.16}]}, "structure": {"cell": {"a": 6.709, "b": 9.698, "c": 5.514, "beta": 100.68}, "sites": [["Ca", "4g", 0, 0.3122, 0], ["Ta", "4i", 0.255, 0, 0.3906], ["O", "2c", 0, 0, 0.5], ["O", "4i", 0.4345, 0, 0.707], ["O", "8j", 0.2265, 0.1588, 0.2055]], "relaxed_in": "r²SCAN", "starting_structure": "a calculated one from the Alexandria database"}, "ground_state": {"method": "r²SCAN", "program": "our DFT code", "energy_above_hull_meV_per_atom": 58, "magnetic_order": "none"}, "notes_on_the_results": {"notes": ["VASP then ran HSE06 on three of the defect's structures and on the perfect cell, with the atoms held. Those are the states that were stable in r²SCAN or might become so, and the hybrid hasn't tested any other charge. The valence-band top is the perfect cell's highest level, moved by r²SCAN's step from its k-point to the true top, and the gap of 6.2 eV is HSE06's by our DFT code. These values leave out spin–orbit coupling, which narrows the ground state's gap by 0.05 eV.", "As the Fermi level rises through the gap, the defect's charge goes from +2 to +1, then 0. (+2/+1) lies 4.89 eV above the valence-band top and 1.36 eV below the conduction-band bottom. (+1/0) lies 5.09 eV above the valence-band top and 1.16 eV below the conduction-band bottom. No negative state was found to be stable in the gap.", "Counting from the valence-band top, the study from r²SCAN's energies, in the same gap, has (+2/+1) at 4.76 eV; (+1/0) at 5.03 eV.", "At a charge of +2, it has 5 O at 2.28 to 2.33 Å. At a charge of +1, with one unpaired electron and 62% of the atoms' spin on one Ta, it has 5 O at 2.29 to 2.34 Å. At a charge of 0, it has 5 O at 2.27 to 2.37 Å.", "At a charge of +1, HSE06 leaves a force of 0.8 eV/Å, net of any in the perfect cell, on an atom, so that state might gain up to some tenths of an eV by relaxing.", "No run was made at a negative charge, since the search stops where PBEsol shows no level of the defect's own for more electrons, so such a state isn't ruled out.", "The charge +1 is stable by only 0.10 eV, which is within this method's error, so it may not be stable at all. In such a compound of Ta, HSE06's gap may be too wide as well as too narrow, and the levels' depths err with it.", "The remaining notes are on the crystal's structure and ground state.", "The crystal lies 58 meV per atom above another structure of this formula, one built by analogy with a form of Ca₂Nb₂O₇, in space group P2_1.", "Another structure of this formula, a measured one (COD 1001177) in space group Fd-3m, lies 42 meV per atom below the crystal."], "on_the_method": {"known_error": "This sort of defect wasn't checked systematically, but donors' levels deeper than 0.1 eV were 0.3 eV from measured ones on average, and anion vacancies' 0.5 eV."}}, "run_times": {"this_property": ["Our DFT code, r²SCAN single point (11 atoms, 60 k-points): 6 s on 4 vCPUs (AMD EPYC).", "Our DFT code, HSE06 single point with band energies (11 atoms, 30 k-points, bands at 7 k-points): 57 s on 16 vCPUs (AMD EPYC).", "Our DFT code, r²SCAN single point with band energies (11 atoms, 135 k-points, bands at 4 k-points): 7 s on 4 vCPUs (AMD EPYC).", "Our DFT code, r²SCAN DFPT Γ-point phonons, permittivity and Born charges with their ground state (11 atoms, 60 k-points, further k-points of its own for the field's response): 20 s on 16 vCPUs (AMD EPYC).", "pydefect, finite-size charge corrections, 9 runs: 2 to 3 s each on 4 vCPUs, summing to 24 s.", "Its runs, timed or not, include those on the perfect crystal, and the semilocal search for the defect's structures."]}}